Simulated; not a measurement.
{"formula": "ScRh5In4", "space_group": "P4/mmm", "property": "Bader charges", "method": {"name": "r²SCAN, with Bader's analysis of the density", "program": "our DFT code", "known_error": "In our tests on over 100 crystals, our DFT code's and VASP's mean charges of an element differed by 0.01 e in the median, and by about 0.3 e at most, in perchlorates, where our DFT code's match a calculation with all the electrons."}, "notes": ["Sites are numbered by element in the order of the structure's list, and are given only where an element's atoms differ by 0.05 e or more.", "A Bader charge is not an oxidation state: in a salt it's usually smaller, and in an alloy it also counts how the atoms share the space.", "Our own script averages the atoms' charges, and gives any maximum of the density on a bond between two like atoms of a non-metal or metalloid to those atoms.", "Electrons between the atoms, as in an electride, count as an atom's unless the density has a maximum there."], "values": {"mean_charges_e": {"Sc": 1.59, "Rh": -0.84, "In": 0.66}, "charges_of_unlike_sites_e": {"Rh1": -0.69, "Rh2": -1.07, "Rh3": -0.69, "In1": 0.63, "In2": 0.69}, "mean_basin_volumes_Å3": {"Sc": 9.8, "Rh": 18.9, "In": 15.1}}, "structure": {"cell": {"a": 3.228, "c": 15.793}, "sites": [["Sc", "1a", 0, 0, 0], ["Rh", "1d", 0.5, 0.5, 0.5], ["Rh", "2h", 0.5, 0.5, 0.0988], ["Rh", "2h", 0.5, 0.5, 0.2999], ["In", "2g", 0, 0, 0.1993], ["In", "2g", 0, 0, 0.3998]], "relaxed_in": "r²SCAN", "starting_structure": "a calculated one from the Alexandria database"}, "ground_state": {"method": "r²SCAN", "program": "our DFT code", "energy_above_hull_meV_per_atom": 40, "magnetic_order": "none"}, "run_times": {"this_property": ["Our DFT code, r²SCAN single point with Bader charges (10 atoms, 512 k-points): 23 s on 4 vCPUs (AMD EPYC)."]}}